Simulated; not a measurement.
{"fragment": "CoF", "formula": "CoF", "face": "Co(0001)", "about": "Part of a network of reactions for the thermal atomic layer deposition of Co on itself. The slab was cut from the crystal at rev-vdW-DF2's lattice (a = 2.478, c = 4.003 Å), and is 6.0 Å thick, with its lowest 50% of atoms held. It's a magnet in rev-vdW-DF2, with up to 1.7 μB on an atom, and the learned potentials that proposed its structures take no spin. In rev-vdW-DF2's tests of this slab with Cl, CO and an adatom, a finer k-mesh than the energies' moved an energy of adsorption by up to 0.02 eV (1.2%), a wider cell (where the site was the same) by 0.01 eV (0.7%), and more held layers by 0.02 eV (0.9%), where the percentages are of those energies' mean size. r²SCAN+rVV10 makes the clean slab a stronger magnet than rev-vdW-DF2 does (1.80 μB an atom against 1.67), and can stand apart on it: counted from CH₄ and H₂, it puts a C atom 0.67 eV higher, against at most 0.13 on the pure metals without spin.", "method": "Plane-wave PAW DFT. rev-vdW-DF2 made the structures and vibrations, from starts that learned potentials proposed, and r²SCAN+rVV10, optB88-vdW and RPBE are single points on those structures. optB88-vdW is close kin to rev-vdW-DF2, so their agreement shows little, and RPBE has no dispersion, so it binds large fragments too weakly. A star marks what is adsorbed. Each fragment is alone in its cell on a clean face, where a film that grows is crowded and rough. Energies are electronic, with no zero-point energy unless they say so. The slab is Co64, with its lowest 32 atoms held, in a cell of 0.85 nm² by 22.5 Å, with a dipole correction. Its k-mesh is 2×2 shifted for structures and 3×3 shifted for energies, which are extrapolated from a Gaussian smearing of 0.2 eV. Each energy had a search for lower electronic states. rev-vdW-DF2's also tested for a magnet, and the other methods have spin only where it found one. Free molecules and solids were relaxed in rev-vdW-DF2 too, in cells and meshes of their own, and each method has one cutoff for them and the slab. Atoms count as bonded within 1.22 times the sum of their covalent radii plus 0.1 Å, and hollows of different stacking aren't told apart. Wavenumbers are with the slab held still, so by the reduced mass the stretch of a bond to one of its atoms is too low, by up to about half where that atom is much the lighter.", "search": "The learned potential PET-MAD relaxed 40 starts, which were made by docking it at random sites. It then tried 16 changes to the lowest. Another learned potential relaxed 48 more starts. DFT relaxed 5 of the proposed structures.", "known_errors": ["Against 9 binding energies of H, O and small molecules on Ru, Rh and Ir, derived from measurements, the mean absolute error was 0.33 eV (29% of the mean size) in rev-vdW-DF2, 0.49 (43%) in r²SCAN+rVV10, 0.33 (29%) in optB88-vdW and 0.29 (25%) in RPBE. In rev-vdW-DF2, all of them were too strong. RPBE's error is mostly that of NH₃ and two alkanes, which it binds too weakly or not at all. In rev-vdW-DF2, 7 differences between them of over 0.2 eV (0.61 on average) were 25% off, and 100% had the right sign. So rev-vdW-DF2 missed our pass mark (0.2 eV and 25%, with differences under 50% off and 85% right in sign). Trends between faces are barely tested. No measured case had a halogen, a precursor or a large ligand, or was on Mo or a compound.", "In all 26 whole reactions that were checked against tabulated enthalpies (of metal halides, carbonyls and RuO₄), all four methods put the way from the gaseous precursor to the film too far uphill, by a mean 1.6 to 1.9 eV a molecule (47% to 57% of the mean size). Their spread doesn't show this error, and how it's shared among the steps is unknown.", "A random 75 early fragments were searched again, about three times as hard and from another seed. In rev-vdW-DF2 that found a state over 0.1 eV lower (3% of a mean formation energy) in 6 of them, by at most 0.8 eV. The larger ones among them had had about 50 to 65 starts on PET-MAD, where later ones have 112."], "formation_energy_eV": {"reaction": "Co(solid) + HF(g) → CoF* + 0.5 H2(g)", "rev-vdW-DF2": 0.19, "r²SCAN+rVV10": -0.11, "optB88-vdW": 0.07, "RPBE": 0.18, "range": "0.30 eV, 218% of their mean size (0.30 eV without RPBE)", "signs": "differ"}, "in_rev-vdW-DF2": {"bonded": "Co to 3 Co", "bonds_to_the_slab_Å": {"Co1–Co(s)": [2.28, 2.28, 2.28]}, "own_bonds_Å": {"Co1–F2": 1.75}, "bader_charge_e": -0.11, "bader_charges_e": {"Co1": 0.51, "F2": -0.62}, "work_function_eV": {"clean": 5.21, "with_it": 6.16}, "d_band_centre_of_the_bonded_atoms_when_clean_eV": -1.39, "moment_of_the_cell_μB": {"clean": 106.89, "with_it": 108.93}, "largest_move_of_a_slab_atom_Å": 0.06, "wavenumbers_cm-1": "53 54 127 127 194 659", "poses_and_their_eV_above_it_on_the_structures_mesh": [["Co to 3 Co", 0.0], ["Co to 3 Co", 0.06], ["Co to 3 Co; F to 1 Co", 0.33]], "structure_Å": "Co1 0.00 0.00 1.75; F2 0.00 0.00 3.50; Co(s) -1.28 -0.74 0.02; Co(s) 1.28 -0.74 0.02; Co(s) 0.00 1.48 0.02"}, "run_times": ["a search for a fragment's poses with the learned potential PET-MAD (66 atoms): 165 s on 16 vCPUs (Intel Xeon).", "relaxations with a learned potential, and not DFT (66 atoms): 3 s on one shared H100.", "rev-vdW-DF2 relaxation of a slab, 6 runs (64 to 66 atoms): 82 to 186 s each on 16 vCPUs (AMD EPYC, Intel Xeon).", "rev-vdW-DF2 single point on a slab, with a search for lower electronic states, 3 runs (64 to 66 atoms): 138 to 294 s each on 16 vCPUs (AMD EPYC, Intel Xeon).", "r²SCAN+rVV10 single point on a slab, with a search for lower electronic states, 2 runs (64 to 66 atoms): 241 to 352 s each on 16 vCPUs (AMD EPYC).", "optB88-vdW single point on a slab, with a search for lower electronic states, 2 runs (64 to 66 atoms): 175 to 277 s each on 16 vCPUs (AMD EPYC, Intel Xeon).", "RPBE single point on a slab, with a search for lower electronic states, 2 runs (64 to 66 atoms): 124 to 315 s each on 16 vCPUs (AMD EPYC, Intel Xeon).", "rev-vdW-DF2 force constants of an adsorbate by finite differences in the DFT code (66 atoms): 543 s on 16 vCPUs (Intel Xeon)."]}